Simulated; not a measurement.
{"formula": "Ca3Mg2Pt3", "space_group": "P6_3/mcm", "property": "optical response and colour of a metal", "method": {"name": "r²SCAN", "program": "dft", "known_error": "In our tests on 21 metals, its reflectance near 633 nm missed the measured one by 4 percentage points in the median, but by 19 to 28 in copper, TiN and AuAl₂, and in an earlier test by 38 in VN."}, "notes": ["The spectrum is that of independent particles, without local fields or spin–orbit coupling. The free electrons' damping isn't calculated, but taken as 0.1 eV. The transitions between bands are smeared by 0.1 eV, and their lifetimes, which would smooth peaks and dips, are left out.", "A reflectance is a flat surface's at normal incidence, and the colour is that of its mirror reflection in daylight. They and ε are means over polarisations. The film is free-standing and has that mean ε, and the sunlight is AM1.5G. The sphere is far smaller than the wavelength, and a value for a range is a mean over photon energy.", "The lowest plasmon is taken as the first energy at which ε₁ rises through zero with an ε₂ under 2, or under 5 if that zero is sharp. The strongest peak of energy loss can lie far higher."], "values": {"unscreened_plasma_energy_of_free_electrons_eV": 3.03, "least_unscreened_plasma_energy_over_polarisations_eV": 2.68, "polarisation_of_plasmon_and_onset": "along c", "lowest_plasmon_eV": 6.96, "interband_onset_eV": null, "reflectance_percent": {"450 nm": 48, "550 nm": 55, "633 nm": 62, "650 nm": 63}, "permittivity_at_633_nm": {"ε1": -8.1, "ε2": 13}, "interband_ε2": {"0.5 eV": 82, "0.75 eV": 54, "1 eV": 34, "1.25 eV": 36, "1.5 eV": 24, "2 eV": 12, "3 eV": 7.9, "5 eV": 4.3}, "plasmonic_quality_−ε1/ε2_at_633_nm": 0.64, "colour_CIELAB": {"L*": 79, "a*": 3, "b*": 7, "C*": 8}, "sunlight_absorbed_by_an_opaque_piece_percent": 38, "daylight_through_a_10_nm_film_percent": 38, "width_of_hyperbolic_range_eV": 0.0, "absorption_of_a_small_sphere_in_water_um2_per_um3": {"400 to 700 nm": 27, "700 to 1350 nm": 5.1}, "mean_interband_ε2_from_800_to_2500_nm": 43}, "structure": {"cell": {"a": 8.309, "c": 5.817}, "sites": [["Ca", "6g", 0.2682, 0, 0.25], ["Mg", "4d", "1/3", "2/3", 0], ["Pt", "6g", 0.6021, 0, 0.25]], "relaxed_in": "r²SCAN", "starting_structure": "a calculated one from the Alexandria database"}, "ground_state": {"method": "r²SCAN", "program": "dft", "energy_above_hull_meV_per_atom": 86, "magnetic_order": "none"}, "notes_on_the_results": {"notes": ["The free electrons' plasma energy is 3.03 eV (2.7 across c and 3.6 along c). The plasmon is given for light polarised along c, where the crystal conducts best. That polarisation's ε₁ first rises through zero at 1.02 eV, but with an ε₂ of 30 that is too damped to count as a plasmon. The lowest zero that is sharp, or has little loss, is the plasmon at 6.96 eV. By axis, the lowest plasmons are: none under 8 eV (a zero at 0.28 eV is too damped) across c and 6.96 eV (a zero at 1.02 eV is too damped) along c.", "For light polarised along c, the ε₂ of the transitions between bands is already over 1 at 0.3 eV, the lowest energy that is looked at, so no onset is given. A clear window, in which it stays under 1 just above the plasmon, is looked for only where the plasmon lies under 5 eV.", "At 633 nm, depending on the polarisation, it reflects 60% across c and 66% along c, a contrast of 6 points.", "Between 0.5 and 5 eV, a small sphere of it in water absorbs with its most prominent peak at 4.88 eV, where its cross-section for each volume is 112 μm² per μm³ and ε is −2.5 + 2.5i for the polarisation that absorbs most. The sphere's plasmon needs ε₁ near −3.5 and a small ε₂.", "From 5.98 eV to 6.54 eV, ε₁ is negative for one polarisation and positive for another, and that is the widest of several such stretches. But to count as hyperbolic it has to be larger in size than ε₂ in both, and no such range is 0.05 eV wide. Within that stretch it comes nearest at 6.28 eV, where ε is −1.5 + 2.8i across c and 0.67 + 2.7i along c."]}, "run_times": {"this_property": ["r²SCAN single point with independent-particle optics (16 atoms, 216 k-points, 265 bands, k·p interpolation between the k-points): 3.6 min on 4 vCPUs (Intel Xeon)."]}}